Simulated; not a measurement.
{"formula": "LaCuGeF", "space_group": "P4/nmm", "property": "plasma frequency and Fermi velocity", "method": {"name": "r²SCAN", "program": "The DFT code and BoltzTraP2 26.3.1", "known_error": "In our tests on 28 metals, its plasma frequencies missed the measured ones by 13% in the median and were mostly too high, most of all in the magnets Fe and FeSn, at 1.7 and 2.6 times the measured."}, "notes": ["BoltzTraP2 interpolated the bands from 864 irreducible k-points. The sums over the Fermi surface are at 300 K, without spin–orbit coupling. The plasma frequency is Drude's, unscreened. All electrons are taken to have one mean free path λ, which isn't calculated. Correlations that make electrons heavier are left out."], "values": {"plasma_frequency_eV": 3.43, "rms_fermi_velocity_1e5_m_per_s": 4.8, "resistivity_times_mean_free_path_1e-16_ohm_m2": 20.6, "lowest_plasma_frequency_eV": 0.54, "highest_plasma_frequency_eV": 4.19, "resistivity_times_mean_free_path_along_best_axis_1e-16_ohm_m2": 13.8, "resistivity_times_mean_free_path_along_worst_axis_1e-16_ohm_m2": 796}, "structure": {"origin_choice": 2, "cell": {"a": 4.139, "c": 8.256}, "sites": [["La", "2c", 0.25, 0.25, 0.3101], ["Cu", "2a", 0.75, 0.25, 0], ["Ge", "2c", 0.25, 0.25, 0.8481], ["F", "2b", 0.75, 0.25, 0.5]], "relaxed_in": "r²SCAN", "starting_structure": "a calculated one from the Alexandria database"}, "ground_state": {"method": "r²SCAN", "program": "dft", "energy_above_hull_meV_per_atom": 61, "magnetic_order": "none"}, "notes_on_the_results": {"notes": ["The plasma frequency is 4.19 eV in the ab plane and 0.54 along c, with a root mean square of 3.43. On their own k-mesh, these sums have 0.35 states per eV and atom at the Fermi level.", "The resistivity times λ is 13.8 × 10⁻¹⁶ Ω m² in the ab plane and 796 along c, with a harmonic mean of 20.6."]}, "run_times": {"this_property": ["r²SCAN single point with band energies, 2 runs (8 atoms, 294 k-points): 17 s (bands at 65 k-points) and 21 s (bands at 147 k-points) on 4 vCPUs (Intel Xeon).", "r²SCAN single point with band energies, 5 runs (8 atoms, 294 k-points): from 8 s (bands at 320 k-points) to 21 s (bands at 864 k-points) on 16 vCPUs, summing to 80 s.", "BoltzTraP2, band interpolation and Boltzmann transport, 4 runs (8 atoms, 4 bands): from 3 s (65 irreducible k-points) to 6 s (864 irreducible k-points) on 4 vCPUs (Intel Xeon), summing to 16 s.", "Together these used 25 vCPU-minutes."]}}